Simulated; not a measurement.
{"formula": "CdO", "space_group": "Fm-3m", "property": "the optical frequencies, with the atoms that move in each", "method": {"name": "lattice dynamics at Γ, starting from the crystal as relaxed in PBE0", "program": "our DFT code", "run_in": "PBE0", "as_run": ["Our DFT code calculated the vibrations at Γ by perturbation theory in PBE0, for the relaxed crystal."], "in_general": "The harmonic frequencies at the zone centre of the primitive cell are calculated in the ground state's own method and magnetic order, for a metal or an insulator. They leave out the longitudinal shift, anharmonicity and the rest of the zone, so they can't show that a crystal is stable. Against 15 or more crystals' measurements, r²SCAN's and HSE06's highest frequency was typically 2 or 3% off, more if soft. Our DFT code gives the force constants, or VASP the forces on displaced atoms, from which our own scripts take them. The scripts impose the crystal's symmetry and the acoustic sum rule, and find the modes."}, "notes": ["Our DFT code calculated the vibrations at Γ by perturbation theory in PBE0, for the relaxed crystal."], "structure": {"cell": {"a": 4.704}, "sites": [["Cd", "4a", 0, 0, 0], ["O", "4b", 0.5, 0.5, 0.5]], "relaxed_in": "PBE0", "starting_structure": "a measured one from the Crystallography Open Database"}, "values": {"lowest_optical_vibration_at_Γ_in_cm⁻¹": 250, "highest_vibration_at_Γ_without_the_longitudinal_shift_in_cm⁻¹": 250}, "notes_on_the_results": {"notes": ["Optical vibrations at Γ in cm⁻¹: 250 (×3). Its kinetic energy is 88% O and 12% Cd. In a polar crystal these are the transverse frequencies.", "Each element's frequency in cm⁻¹, if one of its atoms moved in every primitive cell, all in step, with the other atoms held, as a root mean square over sites and directions: Cd 88 and O 234. That leaves out the forces between an atom and its own copies, the nearest 3.3 Å away, so an atom that moved alone could be far faster. The root mean square of all the frequencies at Γ, with the three acoustic ones as zero, is 177 cm⁻¹."]}, "run_times": {"this_calculation": ["Our DFT code, PBE0 DFPT Γ-point phonons with their ground state (2 atoms, 10×10×10 k-mesh): 27 s on 16 vCPUs (Intel Xeon)."]}}